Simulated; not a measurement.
{"material": "amorphous Si₆₈B₃₂ at 2.397 g/cm³", "family": "covalent amorphous films", "design": {"base": "Si", "second": "B", "second_percent": 32, "third": null, "third_percent": 0, "fourth": null, "fourth_percent": 0, "packing": 102}, "nominal_atomic_percent": {"B": 32.0, "Si": 68.0}, "method": "One cell of this glass, which learned potentials quenched from the melt and DFT then relaxed. One cell's values scatter about the glass's. Springs hindered gas molecules from forming while it was hot, and where there is Si they also hinder any O from bonding to C or H. The density is an input. So fast a quench leaves far more dangling bonds than a real film has, and the composition may really crystallise or unmix. VASP then calculated the cells in r²SCAN+rVV10 at one k-point, without spin. A cell counts as relaxed if no force is over 0.15 eV/Å. A learned potential proposes how the ions follow a strain or a field, and directions in which it slides are pinned. That can leave one cell's modulus a fifth too high. The moduli are Voigt's averages, an upper bound. Neighbours are counted within 0.4 Å of the sum of their covalent radii but not across four-membered rings, and their means are over the atoms other than hydrogen. The mean bond length averages each kind of bond's median, and leaves out bonds to hydrogen. The formation energy is from the elements' crystals and molecules, whose runs had their own cutoff and k-meshes, with no correction. The electrons' responses are plain r²SCAN's. The spectrum is of independent electrons on a finer mesh, with the empty bands raised by HSE06's shift. The index is at 633 nm, from ε∞ in a finite field, with that spectrum's dispersion. A defect's absorption can pull a cell's index below √ε∞.", "check_against_measurements": {"summary": "Against measurements on deposited films, at their measured densities, this method's mean error, and its root-mean-square error in a change, were: Young's modulus 15% high and 31% (9 cases, and 4 with no value); index 31% high and 76% (10 cases, and 7 with no value); dielectric constant κ 4% low and 23% (13 cases, and 1 with no value). Over amorphous materials of all sorts, they were 1% high and 2% for 50 bond lengths, and 1% high and 13% for 53 coordination numbers. The index did no better than predicting no change. No formation energy or thermal conductivity was compared.", "properties": {"Young's modulus": {"bar": "missed, with an error in a change of 31%, against a bar of 22% and 143% for predicting no change", "least_change_taken_as_resolved": "37%"}, "dielectric constant κ": {"bar": "missed, with an error in a change of 23%, against a bar of 15% and 40% for predicting no change", "least_change_taken_as_resolved": "27%"}, "mean bond length": {"bar": "missed, with an error in a change of 2.7% among films, against a bar of 2% and 22% for predicting no change", "least_change_taken_as_resolved": "4%"}, "mean coordination number": {"bar": "missed, with an error in a change of 13% (15% among films), against a bar of 10% and 69% for predicting no change", "least_change_taken_as_resolved": "17%"}}, "failed": {"refractive index": "an error in a change of 76%, against a bar of 3.5% and 18% for predicting no change"}}, "atoms_in_the_cell": {"B": 32, "Si": 68}, "density_g_per_cm3": 2.397, "youngs_modulus_gpa": 133.203, "mean_coordination": 4.44, "mean_bond_length_angstrom": 2.148, "formation_energy_ev_per_atom": 0.329, "pressure_gpa": -0.144, "bulk_modulus_gpa": 103.379, "shear_modulus_gpa": 51.82, "failures": [], "structure_from_the_learned_potential": {"cubic_cell_side_angstrom": 11.604, "positions_angstrom": {"B": [[7.88, 8.638, 9.933], [5.252, 6.213, 10.221], [10.116, 10.412, 8.395], [7.842, 10.021, 5.87], [5.202, 7.403, 9.016], [4.191, 4.565, 5.747], [1.151, 0.179, 0.893], [8.0, 6.849, 9.617], [8.98, 9.902, 9.664], [1.231, 3.018, 0.032], [2.673, 0.813, 1.425], [5.731, 5.232, 5.987], [9.984, 5.48, 7.175], [2.058, 1.311, 11.422], [9.307, 3.516, 0.425], [9.715, 0.875, 2.348], [9.489, 4.1, 10.238], [11.547, 11.419, 8.96], [6.92, 7.806, 8.591], [4.334, 6.283, 6.239], [6.923, 5.86, 10.717], [5.962, 6.94, 5.75], [1.093, 2.968, 1.924], [1.026, 8.53, 9.707], [2.557, 2.543, 1.012], [2.547, 2.06, 2.721], [4.541, 6.23, 3.182], [6.996, 8.805, 11.423], [4.793, 4.625, 4.062], [6.327, 10.524, 5.916], [6.51, 6.108, 8.992], [4.615, 7.328, 1.9]], "Si": [[4.489, 7.807, 4.646], [1.688, 10.382, 8.729], [9.249, 1.866, 5.663], [11.558, 1.611, 8.015], [9.342, 4.136, 2.378], [4.493, 2.978, 2.952], [2.096, 1.569, 4.711], [2.995, 10.927, 4.875], [8.273, 6.243, 2.609], [4.264, 3.538, 0.693], [5.157, 9.37, 2.47], [1.209, 7.531, 7.871], [7.321, 8.146, 6.658], [8.535, 2.079, 3.432], [8.232, 11.523, 10.736], [5.701, 7.345, 0.21], [5.274, 10.791, 7.585], [0.016, 1.261, 2.071], [5.892, 9.327, 9.55], [11.243, 10.455, 5.148], [1.619, 4.527, 10.196], [6.688, 4.538, 7.623], [2.307, 8.695, 11.246], [11.51, 1.156, 5.663], [5.302, 10.963, 4.223], [9.144, 9.744, 4.376], [9.656, 7.521, 4.045], [10.955, 9.004, 7.041], [4.199, 1.289, 7.938], [0.67, 6.439, 1.79], [3.238, 9.786, 6.982], [0.151, 6.556, 9.984], [9.486, 7.212, 6.356], [4.252, 11.165, 1.189], [0.382, 7.534, 3.796], [3.673, 5.328, 11.002], [3.029, 0.444, 9.823], [8.155, 7.175, 0.159], [0.876, 5.491, 4.768], [6.376, 6.015, 4.004], [9.674, 5.82, 9.139], [8.718, 11.396, 7.064], [3.633, 7.494, 7.648], [1.34, 9.678, 3.706], [1.449, 3.497, 8.036], [0.349, 5.343, 7.046], [9.539, 2.589, 8.823], [3.139, 5.797, 4.546], [8.881, 3.861, 6.962], [10.584, 9.402, 0.765], [9.168, 10.577, 2.222], [4.044, 10.158, 10.743], [10.56, 7.131, 0.333], [10.965, 3.049, 11.012], [0.068, 0.722, 10.888], [0.097, 4.424, 2.793], [2.861, 6.873, 0.94], [5.969, 2.552, 8.708], [7.746, 1.059, 8.779], [6.261, 0.686, 0.818], [6.248, 1.363, 3.091], [7.118, 10.117, 1.242], [9.457, 1.439, 0.458], [3.161, 2.913, 6.457], [1.166, 9.892, 1.336], [5.9, 2.522, 11.039], [11.056, 9.748, 10.071], [7.633, 4.037, 11.096]]}}, "structure_relaxed_by_dft": {"cubic_cell_side_angstrom": 11.604, "positions_angstrom": {"B": [[7.884, 8.649, 9.905], [5.239, 6.193, 10.241], [10.139, 10.428, 8.302], [7.932, 10.034, 5.702], [5.182, 7.389, 9.051], [4.285, 4.51, 5.637], [1.064, 0.176, 0.809], [8.005, 6.882, 9.672], [9.002, 9.894, 9.68], [1.232, 3.036, 11.548], [2.583, 0.778, 1.391], [5.724, 5.249, 6.159], [9.977, 5.537, 7.209], [2.022, 1.293, 11.369], [9.247, 3.5, 0.514], [9.751, 0.857, 2.405], [9.455, 4.089, 10.282], [11.533, 11.421, 8.93], [6.893, 7.828, 8.603], [4.352, 6.32, 6.24], [6.909, 5.878, 10.761], [5.966, 6.901, 5.784], [1.061, 2.986, 1.845], [1.019, 8.521, 9.665], [2.533, 2.521, 0.957], [2.435, 2.007, 2.672], [4.515, 6.214, 3.112], [6.987, 8.814, 11.435], [4.607, 4.666, 3.842], [6.465, 10.399, 6.156], [6.54, 6.119, 9.044], [4.616, 7.396, 1.892]], "Si": [[4.535, 7.789, 4.605], [1.715, 10.394, 8.729], [9.298, 1.912, 5.711], [11.55, 1.648, 8.012], [9.376, 4.13, 2.449], [4.418, 2.94, 2.918], [2.105, 1.535, 4.675], [3.074, 10.887, 4.865], [8.241, 6.191, 2.688], [4.251, 3.485, 0.674], [5.207, 9.43, 2.491], [1.218, 7.518, 7.825], [7.251, 8.164, 6.66], [8.57, 2.078, 3.491], [8.275, 11.495, 10.76], [5.685, 7.385, 0.22], [5.266, 10.765, 7.663], [0.03, 1.275, 2.071], [5.883, 9.333, 9.613], [11.309, 10.466, 5.111], [1.683, 4.524, 10.117], [6.711, 4.544, 7.725], [2.319, 8.69, 11.186], [11.536, 1.15, 5.672], [5.481, 10.939, 4.325], [9.272, 9.705, 4.296], [9.675, 7.446, 4.069], [11.018, 9.01, 6.981], [4.211, 1.294, 7.922], [0.653, 6.456, 1.721], [3.241, 9.774, 6.98], [0.229, 6.535, 9.931], [9.469, 7.28, 6.379], [4.19, 11.189, 1.256], [0.382, 7.567, 3.722], [3.678, 5.299, 11.039], [3.026, 0.439, 9.799], [8.126, 7.139, 0.256], [0.881, 5.504, 4.721], [6.318, 5.951, 4.06], [9.672, 5.824, 9.215], [8.659, 11.462, 7.065], [3.62, 7.492, 7.674], [1.383, 9.695, 3.643], [1.488, 3.515, 7.952], [0.334, 5.383, 7.0], [9.522, 2.594, 8.843], [3.138, 5.812, 4.583], [8.874, 3.896, 7.033], [10.565, 9.319, 0.692], [9.213, 10.559, 2.161], [4.05, 10.174, 10.797], [10.501, 7.049, 0.272], [10.917, 3.045, 11.137], [0.007, 0.72, 10.839], [0.119, 4.445, 2.751], [2.87, 6.907, 0.903], [5.936, 2.557, 8.758], [7.719, 1.073, 8.835], [6.148, 0.75, 0.992], [6.245, 1.423, 3.249], [7.179, 10.253, 1.15], [9.371, 1.452, 0.542], [3.205, 2.885, 6.384], [1.133, 9.895, 1.23], [5.921, 2.487, 11.08], [11.047, 9.706, 9.962], [7.608, 4.04, 11.142]]}}, "run_times": ["melt and quenches on learned NEPs in LAMMPS, and an anneal on PET-MAD-S 1.6, 6 runs (100 atoms): 1,942 to 2,372 s each on 4 vCPUs (Intel Xeon).", "r²SCAN+rVV10 relaxation in VASP, 6 runs (100 atoms): 393 to 1,032 s each on 16 vCPUs (AMD EPYC).", "r²SCAN response to a field in VASP, with no result, 2 runs: 47 to 62 s each on 16 vCPUs (AMD EPYC).", "r²SCAN+rVV10 elastic constants in VASP, 6 runs (100 atoms): 418 to 1,713 s each on 16 vCPUs (AMD EPYC, Intel Xeon).", "HSE06 levels in VASP, 4 runs (100 atoms): 82 to 157 s each on 16 vCPUs (AMD EPYC).", "r²SCAN optical spectrum in VASP, 4 runs (100 atoms): 173 to 409 s each on 16 vCPUs (AMD EPYC, Intel Xeon).", "r²SCAN response to a field in VASP, 2 runs (100 atoms): 2,022 to 2,172 s each on 16 vCPUs (AMD EPYC).", "r²SCAN+rVV10 force constants in VASP, 2 runs (100 atoms): 329 to 524 s each on 16 vCPUs (AMD EPYC, Intel Xeon)."]}